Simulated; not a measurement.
{"material": "β-Al₁.₂₅In₀.₂₅Ga₀.₅O₃/β-Al₀.₅Ga₁.₅O₃ on β-Ga₂O₃(−201)", "family": "junctions of β-Ga₂O₃'s alloys", "design": {"substrate": "beta-Ga2O3", "face": "-201", "first": "beta-Al1.25In0.25Ga0.5O3", "second": "beta-Al0.5Ga1.5O3"}, "junction": "β-Al₁.₂₅In₀.₂₅Ga₀.₅O₃/β-Al₀.₅Ga₁.₅O₃ on β-Ga₂O₃(−201)", "structure": "β-gallia", "substrate": "β-Ga₂O₃", "face": "(−201)", "method": {"program": "dft", "version": "0.2.0 for most permittivities and relaxations of superlattices", "settings": "PAW at 520 eV. Each layer is relaxed in r²SCAN as a strained bulk crystal. Its band edges are those of a dielectric-dependent hybrid, which is PBE0 with its share of exact exchange set once to the inverse of the layer's electronic permittivity in r²SCAN. r²SCAN adds the shifts from a finer k-mesh and from spin–orbit coupling. The potentials at the atoms of an r²SCAN superlattice line up the two layers, whose middles are held while the interfaces relax, and the barriers are the mean of its two interfaces'."}, "check_against_measurements": {"summary": "The barrier for electrons was compared with 10 measured junctions of β-(Al,Ga)₂O₃ on β-Ga₂O₃ (Bhuiyan et al., 2020, 2021 and 2023; Wakabayashi et al., 2018), each a valence offset from photoemission plus measured gaps, with up to 52% Al, which was rounded to eighths. Its mean error was 0.07 eV in a value and 0.12 eV in a change between two junctions, but nine of the ten come from one laboratory and are uncertain by 0.15 to 0.2 eV, and four are on (100), which isn't offered here since its calculated value depends by up to 0.2 eV on where the alloy's cell is cut. The barrier for holes, on which the type of alignment rests, failed its check, and the face's effect, alloys with In or more Al, other substrates and the gaps are unchecked.", "properties": {"barrier for electrons": {"bar": "met", "least_change_taken_as_resolved": "0.2 eV"}}, "failed": {"barrier for holes": "an error in a change of 0.133 eV, against a bar of 0.06 and 0.125 for predicting no change"}}, "warnings": "An alloy is one small ordered cell, the interfaces are undoped, and the atoms don't vibrate. Whether a layer could be grown, or would relax its strain, separate or take another structure, is untested.", "definitions": "The barrier for electrons is the second layer's conduction edge less the first's, and that for holes is the first's valence edge less the second's. Of the four methods, the last is the result, and the only one that the check against measurements speaks of. The substrate only sets the lattice in the plane. Strain is positive under tension, against a lattice that in an alloy is interpolated linearly between calculated ones.", "barriers_from_the_first_layer_into_the_second_eV": {"r²SCAN": {"electrons": -0.426, "holes": 0.076}, "HSE06": {"electrons": -0.368, "holes": 0.051}, "dielectric-dependent hybrid": {"electrons": -0.443, "holes": -0.106}, "that hybrid with spin–orbit coupling": {"electrons": -0.443, "holes": -0.106}}, "calculated_alignment": "straddling (type I)", "layers": [{"material": "β-Al₁.₂₅In₀.₂₅Ga₀.₅O₃", "is_an_ordered_model_of_an_alloy": true, "strains_along_the_cell_vectors_in_the_plane_percent": [0.58, 1.13], "principal_strains_in_the_plane_percent": [0.58, 1.13], "strain_along_the_growth_percent": -0.6, "mean_bonds_A": {"In–O": 2.133, "Al–O": 1.959, "Al–O in tetrahedra": 1.786, "Ga–O in tetrahedra": 1.841}, "electronic_permittivity_r2scan": 3.32, "share_of_exact_exchange": 0.302, "orbitals_of_the_edges_r2scan": {"valence": {"O 2p": 0.978, "Al 3p": 0.013}, "conduction": {"O 2s": 0.278, "O 2p": 0.112, "In 5s": 0.177, "In 5p": 0.006, "Al 3s": 0.158, "Al 3p": 0.015, "Ga 4s": 0.25}}, "gap_eV": {"r²SCAN": 3.594, "HSE06": 4.688, "dielectric-dependent hybrid": 5.958, "that hybrid with spin–orbit coupling": 5.958}, "structure_before_relaxing_A": {"symbols": ["O", "O", "O", "O", "O", "O", "O", "O", "O", "O", "O", "O", "In", "Al", "Al", "Al", "Al", "Ga", "Al", "Ga"], "cell": [[14.736743, 0.0, 0.0], [0.0, 3.039, 0.0], [3.374731, 0.0, 4.610527]], "positions": [[3.281773, 0.0, 1.000484], [10.650145, 1.5195, 1.000484], [13.047622, 0.0, 1.014316], [5.67925, 1.5195, 1.014316], [8.203728, 0.0, 1.22179], [15.5721, 1.5195, 1.22179], [9.907746, 0.0, 3.388737], [2.539374, 1.5195, 3.388737], [5.063853, 0.0, 3.596211], [12.432225, 1.5195, 3.596211], [14.829701, 0.0, 3.610043], [7.461329, 1.5195, 3.610043], [5.030741, 0.0, 0.027663], [12.399113, 1.5195, 0.027663], [13.080733, 0.0, 4.582864], [5.712362, 1.5195, 4.582864], [14.709708, 0.0, 1.775053], [7.341336, 1.5195, 1.775053], [3.401766, 0.0, 2.835474], [10.770138, 1.5195, 2.835474]]}, "structure_after_relaxing_A": {"symbols": ["O", "O", "O", "O", "O", "O", "O", "O", "O", "O", "O", "O", "In", "Al", "Al", "Al", "Al", "Ga", "Al", "Ga"], "cell": [[14.736743, 0.0, 0.0], [0.0, 3.039, 0.0], [3.447708, 0.0, 4.60645]], "positions": [[3.0753, 0.0, 1.084934], [10.786564, 1.5195, 0.924691], [13.107304, 0.0, 0.940827], [5.779257, 1.5195, 1.164332], [8.39923, 0.0, 1.19437], [15.461669, 1.5195, 1.250026], [10.146071, 0.0, 3.333217], [2.551399, 1.5195, 3.383127], [4.890428, 0.0, 3.708285], [12.624684, 1.5195, 3.63986], [14.911138, 0.0, 3.560361], [7.292937, 1.5195, 3.579047], [4.986495, 0.0, 0.007771], [12.436574, 1.5195, -0.031652], [13.289766, 0.0, 4.57305], [5.584055, 1.5195, 4.620743], [14.695327, 0.0, 1.755765], [7.491988, 1.5195, 1.723781], [3.319764, 0.0, 2.875812], [11.014566, 1.5195, 2.776159]]}}, {"material": "β-Al₀.₅Ga₁.₅O₃", "is_an_ordered_model_of_an_alloy": true, "strains_along_the_cell_vectors_in_the_plane_percent": [0.95, 1.06], "principal_strains_in_the_plane_percent": [0.95, 1.06], "strain_along_the_growth_percent": -0.75, "mean_bonds_A": {"Al–O": 1.952, "Ga–O": 2.0, "Ga–O in tetrahedra": 1.849}, "electronic_permittivity_r2scan": 3.57, "share_of_exact_exchange": 0.28, "orbitals_of_the_edges_r2scan": {"valence": {"O 2p": 0.984, "Ga 3d": 0.01}, "conduction": {"O 2s": 0.305, "O 2p": 0.045, "Al 3s": 0.078, "Ga 4s": 0.562, "Ga 4p": 0.009}}, "gap_eV": {"r²SCAN": 3.244, "HSE06": 4.371, "dielectric-dependent hybrid": 5.409, "that hybrid with spin–orbit coupling": 5.409}, "structure_before_relaxing_A": {"symbols": ["O", "O", "O", "O", "O", "O", "O", "O", "O", "O", "O", "O", "Al", "Ga", "Al", "Ga", "Ga", "Ga", "Ga", "Ga"], "cell": [[14.736743, 0.0, 0.0], [0.0, 3.039, 0.0], [3.377972, 0.0, 4.624077]], "positions": [[3.282477, 0.0, 1.003425], [10.650848, 1.5195, 1.003425], [13.048335, 0.0, 1.017297], [5.679963, 1.5195, 1.017297], [8.204587, 0.0, 1.22538], [15.572959, 1.5195, 1.22538], [9.910128, 0.0, 3.398696], [2.541756, 1.5195, 3.398696], [5.066381, 0.0, 3.60678], [12.434753, 1.5195, 3.60678], [14.832239, 0.0, 3.620652], [7.463867, 1.5195, 3.620652], [5.030761, 0.0, 0.027744], [12.399132, 1.5195, 0.027744], [13.083955, 0.0, 4.596332], [5.715583, 1.5195, 4.596332], [14.710956, 0.0, 1.78027], [7.342584, 1.5195, 1.78027], [3.40376, 0.0, 2.843807], [10.772131, 1.5195, 2.843807]]}, "structure_after_relaxing_A": {"symbols": ["O", "O", "O", "O", "O", "O", "O", "O", "O", "O", "O", "O", "Al", "Ga", "Al", "Ga", "Ga", "Ga", "Ga", "Ga"], "cell": [[14.736743, 0.0, 0.0], [0.0, 3.039, 0.0], [3.438344, 0.0, 4.616815]], "positions": [[3.378862, -0.0, 0.982559], [10.616387, 1.5195, 1.002012], [13.048662, 0.0, 1.018522], [5.714154, 1.5195, 0.951101], [8.254055, -0.0, 1.183468], [15.601822, 1.5195, 1.215454], [9.921033, 0.0, 3.433347], [2.573265, 1.5195, 3.401361], [5.126425, -0.0, 3.598293], [12.460933, 1.5195, 3.665714], [14.796225, 0.0, 3.634257], [7.5587, 1.5195, 3.614803], [5.054068, 0.0, 0.006472], [12.36268, 1.5195, 0.022532], [13.121019, -0.0, 4.610343], [5.812408, 1.5195, 4.594283], [14.721225, 0.0, 1.770674], [7.374949, 1.5195, 1.746745], [3.453862, -0.0, 2.846142], [10.800138, 1.5195, 2.87007]]}}], "superlattice": {"thicknesses_A": {"β-Al₀.₅Ga₁.₅O₃": 13.9, "β-Al₁.₂₅In₀.₂₅Ga₀.₅O₃": 13.8}, "atoms_held": [1, 4, 7, 10, 13, 16, 19, 22, 25, 28, 31, 34, 37, 40, 43, 46, 49, 52, 55, 58, 61, 64, 67, 70, 73, 76, 79, 82, 85, 88, 91, 94, 97, 100, 103, 106, 109, 112, 115, 118], "structure_before_relaxing_A": {"symbols": ["O", "O", "O", "O", "O", "O", "O", "O", "O", "O", "O", "O", "O", "O", "O", "O", "O", "O", "O", "O", "O", "O", "O", "O", "O", "O", "O", "O", "O", "O", "O", "O", "O", "O", "O", "O", "Al", "Al", "Al", "Ga", "Ga", "Ga", "Al", "Al", "Al", "Ga", "Ga", "Ga", "Ga", "Ga", "Ga", "Ga", "Ga", "Ga", "Ga", "Ga", "Ga", "Ga", "Ga", "Ga", "O", "O", "O", "O", "O", "O", "O", "O", "O", "O", "O", "O", "O", "O", "O", "O", "O", "O", "O", "O", "O", "O", "O", "O", "O", "O", "O", "O", "O", "O", "O", "O", "O", "O", "O", "O", "In", "In", "In", "Al", "Al", "Al", "Al", "Al", "Al", "Al", "Al", "Al", "Al", "Al", "Al", "Ga", "Ga", "Ga", "Al", "Al", "Al", "Ga", "Ga", "Ga"], "cell": [[14.736743, 0.0, 0.0], [0.0, 3.039, 0.0], [5.921413, 0.0, 27.669795]], "positions": [[3.378862, 0.0, 0.982559], [6.817206, 0.0, 5.599374], [10.25555, 0.0, 10.216189], [10.616387, 1.5195, 1.002012], [14.054731, 1.5195, 5.618827], [2.756332, 1.5195, 10.235642], [13.048662, 0.0, 1.018522], [1.750263, 0.0, 5.635337], [5.188607, 0.0, 10.252152], [5.714154, 1.5195, 0.951101], [9.152498, 1.5195, 5.567916], [12.590842, 1.5195, 10.184731], [8.254055, 0.0, 1.183468], [11.692399, 0.0, 5.800283], [15.130743, 0.0, 10.417098], [0.865079, 1.5195, 1.215454], [4.303423, 1.5195, 5.832269], [7.741767, 1.5195, 10.449084], [9.921033, 0.0, 3.433347], [13.359377, 0.0, 8.050162], [16.797721, 0.0, 12.666977], [2.573265, 1.5195, 3.401361], [6.011609, 1.5195, 8.018176], [9.449953, 1.5195, 12.634991], [5.126425, 0.0, 3.598293], [8.564769, 0.0, 8.215108], [12.003113, 0.0, 12.831923], [12.460933, 1.5195, 3.665714], [15.899277, 1.5195, 8.282529], [4.600878, 1.5195, 12.899344], [14.796225, 0.0, 3.634257], [3.497826, 0.0, 8.251072], [6.93617, 0.0, 12.867887], [7.5587, 1.5195, 3.614803], [10.997044, 1.5195, 8.231618], [14.435388, 1.5195, 12.848433], [5.054068, 0.0, 0.006472], [8.492412, 0.0, 4.623287], [11.930756, 0.0, 9.240102], [12.36268, 1.5195, 0.022532], [1.064281, 1.5195, 4.639347], [4.502625, 1.5195, 9.256162], [13.121019, 0.0, 4.610343], [16.559363, 0.0, 9.227158], [5.260964, 0.0, 13.843973], [5.812408, 1.5195, 4.594283], [9.250752, 1.5195, 9.211098], [12.689096, 1.5195, 13.827913], [14.721225, 0.0, 1.770674], [3.422826, 0.0, 6.387489], [6.86117, 0.0, 11.004304], [7.374949, 1.5195, 1.746745], [10.813293, 1.5195, 6.36356], [14.251637, 1.5195, 10.980375], [3.453862, 0.0, 2.846142], [6.892206, 0.0, 7.462957], [10.33055, 0.0, 12.079772], [10.800138, 1.5195, 2.87007], [14.238482, 1.5195, 7.486885], [2.940083, 1.5195, 12.1037], [13.390332, 0.0, 14.935379], [16.83804, 0.0, 19.541829], [5.549005, 0.0, 24.148279], [6.364853, 1.5195, 14.775136], [9.812561, 1.5195, 19.381586], [13.260269, 1.5195, 23.988036], [8.685593, 0.0, 14.791272], [12.133301, 0.0, 19.397722], [15.581009, 0.0, 24.004172], [16.094289, 1.5195, 15.014777], [4.805254, 1.5195, 19.621227], [8.252962, 1.5195, 24.227677], [3.977519, 0.0, 15.044815], [7.425227, 0.0, 19.651265], [10.872935, 0.0, 24.257715], [11.039958, 1.5195, 15.100471], [14.487666, 1.5195, 19.706921], [17.935374, 1.5195, 24.313371], [5.72436, 0.0, 17.183662], [9.172068, 0.0, 21.790112], [12.619776, 0.0, 26.396562], [12.866431, 1.5195, 17.233572], [16.314139, 1.5195, 21.840022], [19.761847, 1.5195, 26.446472], [15.20546, 0.0, 17.55873], [18.653168, 0.0, 22.16518], [7.364133, 0.0, 26.77163], [8.202973, 1.5195, 17.490305], [11.650681, 1.5195, 22.096755], [15.098389, 1.5195, 26.703205], [10.489427, 0.0, 17.410806], [13.937135, 0.0, 22.017256], [17.384843, 0.0, 26.623706], [17.607969, 1.5195, 17.429492], [6.318934, 1.5195, 22.035942], [9.766642, 1.5195, 26.642392], [15.301527, 0.0, 13.858216], [4.012492, 0.0, 18.464666], [7.4602, 0.0, 23.071116], [8.014863, 1.5195, 13.818793], [11.462571, 1.5195, 18.425243], [14.910279, 1.5195, 23.031693], [8.868055, 0.0, 18.423495], [12.315763, 0.0, 23.029945], [15.763471, 0.0, 27.636395], [15.899087, 1.5195, 18.471188], [19.346795, 1.5195, 23.077638], [2.136347, 1.5195, 0.014293], [10.273616, 0.0, 15.60621], [13.721324, 0.0, 20.21266], [17.169032, 0.0, 24.81911], [17.80702, 1.5195, 15.574226], [6.517985, 1.5195, 20.180676], [9.965693, 1.5195, 24.787126], [13.634796, 0.0, 16.726257], [17.082504, 0.0, 21.332707], [5.793469, 0.0, 25.939157], [6.592855, 1.5195, 16.626604], [10.040563, 1.5195, 21.233054], [13.488271, 1.5195, 25.839504]]}, "structure_after_relaxing_A": {"symbols": ["O", "O", "O", "O", "O", "O", "O", "O", "O", "O", "O", "O", "O", "O", "O", "O", "O", "O", "O", "O", "O", "O", "O", "O", "O", "O", "O", "O", "O", "O", "O", "O", "O", "O", "O", "O", "Al", "Al", "Al", "Ga", "Ga", "Ga", "Al", "Al", "Al", "Ga", "Ga", "Ga", "Ga", "Ga", "Ga", "Ga", "Ga", "Ga", "Ga", "Ga", "Ga", "Ga", "Ga", "Ga", "O", "O", "O", "O", "O", "O", "O", "O", "O", "O", "O", "O", "O", "O", "O", "O", "O", "O", "O", "O", "O", "O", "O", "O", "O", "O", "O", "O", "O", "O", "O", "O", "O", "O", "O", "O", "In", "In", "In", "Al", "Al", "Al", "Al", "Al", "Al", "Al", "Al", "Al", "Al", "Al", "Al", "Ga", "Ga", "Ga", "Al", "Al", "Al", "Ga", "Ga", "Ga"], "cell": [[14.736743, 0.0, 0.0], [0.0, 3.039, 0.0], [5.921413, 0.0, 27.669795]], "positions": [[3.30065, 0.0, 0.938245], [6.817206, 0.0, 5.599374], [10.238954, -0.0, 10.21664], [10.624041, 1.5195, 0.980448], [14.054731, 1.5195, 5.618827], [2.771689, 1.5195, 10.192526], [13.0613, 0.0, 0.984754], [1.750263, 0.0, 5.635337], [5.174447, -0.0, 10.276428], [5.686663, 1.5195, 0.95682], [9.152498, 1.5195, 5.567916], [12.558488, 1.5195, 10.160986], [8.245782, 0.0, 1.167238], [11.692399, 0.0, 5.800283], [15.138205, -0.0, 10.44134], [0.907848, 1.5195, 1.202413], [4.303423, 1.5195, 5.832269], [7.723198, 1.5195, 10.42402], [9.9178, 0.0, 3.421798], [13.359377, 0.0, 8.050162], [17.044657, 0.0, 12.58544], [2.574729, 1.5195, 3.404975], [6.011609, 1.5195, 8.018176], [9.37892, 1.5195, 12.627374], [5.10563, 0.0, 3.58237], [8.564769, 0.0, 8.215108], [11.875529, -0.0, 12.909028], [12.4527, 1.5195, 3.663523], [15.899277, 1.5195, 8.282529], [4.76029, 1.5195, 12.898422], [14.793553, 0.0, 3.618724], [3.497826, 0.0, 8.251072], [7.058182, -0.0, 12.873174], [7.551411, 1.5195, 3.607979], [10.997044, 1.5195, 8.231618], [14.21565, 1.5195, 12.783875], [5.002883, -0.0, 0.023143], [8.492412, 0.0, 4.623287], [11.908333, 0.0, 9.22006], [12.368316, 1.5195, -0.023103], [1.064281, 1.5195, 4.639347], [4.50804, 1.5195, 9.226991], [13.12084, 0.0, 4.59545], [16.559363, 0.0, 9.227158], [5.4051, 0.0, 13.841343], [5.797915, 1.5195, 4.574001], [9.250752, 1.5195, 9.211098], [12.517366, 1.5195, 13.923514], [14.744916, 0.0, 1.739489], [3.422826, 0.0, 6.387489], [6.866211, -0.0, 11.017195], [7.364009, 1.5195, 1.735661], [10.813293, 1.5195, 6.36356], [14.210341, 1.5195, 10.925115], [3.428713, 0.0, 2.804851], [6.892206, 0.0, 7.462957], [10.257164, -0.0, 12.08084], [10.798928, 1.5195, 2.852053], [14.238482, 1.5195, 7.486885], [3.152683, 1.5195, 12.016352], [13.461758, -0.0, 14.978468], [16.83804, 0.0, 19.541829], [5.567189, -0.0, 24.15026], [6.352394, 1.5195, 14.80217], [9.812561, 1.5195, 19.381586], [13.243135, 1.5195, 24.033399], [8.669334, -0.0, 14.824886], [12.133301, 0.0, 19.397722], [15.58862, 0.0, 23.985533], [16.093297, 1.5195, 15.009876], [4.805254, 1.5195, 19.621227], [8.291064, 1.5195, 24.250897], [3.973497, -0.0, 15.065298], [7.425227, 0.0, 19.651265], [10.870621, 0.0, 24.225017], [10.996445, 1.5195, 15.128794], [14.487666, 1.5195, 19.706921], [17.946515, 1.5195, 24.334046], [5.729456, -0.0, 17.202364], [9.172068, 0.0, 21.790112], [12.377728, -0.0, 26.479615], [12.871577, 1.5195, 17.238483], [16.314139, 1.5195, 21.840022], [19.832892, 1.5195, 26.455473], [15.224109, -0.0, 17.577861], [18.653168, 0.0, 22.16518], [7.482122, 0.0, 26.712496], [8.21412, 1.5195, 17.491285], [11.650681, 1.5195, 22.096755], [14.939664, 1.5195, 26.710909], [10.49384, -0.0, 17.429086], [13.937135, 0.0, 22.017256], [17.259738, 0.0, 26.622224], [17.60843, 1.5195, 17.436017], [6.318934, 1.5195, 22.035942], [9.974763, 1.5195, 26.696], [15.339067, 0.0, 13.822883], [4.012492, 0.0, 18.464666], [7.481759, -0.0, 23.089489], [8.006125, 1.5195, 13.861771], [11.462571, 1.5195, 18.425243], [14.907572, 1.5195, 23.055339], [8.869768, -0.0, 18.440639], [12.315763, 0.0, 23.029945], [15.614169, -0.0, 27.648948], [15.912788, 1.5195, 18.490705], [19.346795, 1.5195, 23.077638], [2.303714, 1.5195, -0.073193], [10.24411, -0.0, 15.643282], [13.721324, 0.0, 20.21266], [17.156271, 0.0, 24.811349], [17.797787, 1.5195, 15.582751], [6.517985, 1.5195, 20.180676], [10.013275, 1.5195, 24.828488], [13.66015, -0.0, 16.765649], [17.082504, 0.0, 21.332707], [5.864803, 0.0, 25.936661], [6.593561, 1.5195, 16.648559], [10.040563, 1.5195, 21.233054], [13.285438, 1.5195, 25.919343]]}}, "run_times": ["r²SCAN relaxation of a strained layer in the DFT code (20 atoms): 44 s on 16 vCPUs (AMD EPYC).", "r²SCAN bands and permittivity of a strained layer in the DFT code (20 atoms): 147 s on 16 vCPUs (AMD EPYC).", "r²SCAN, HSE06, dielectric-dependent hybrid and spin–orbit levels of a strained layer in the DFT code (20 atoms): 56 s on 16 vCPUs (Intel Xeon).", "r²SCAN relaxation of a strained layer in the DFT code (20 atoms): 30 s on 16 vCPUs (Intel Xeon).", "r²SCAN bands and permittivity of a strained layer in the DFT code (20 atoms): 51 s on 16 vCPUs (AMD EPYC).", "r²SCAN, HSE06, dielectric-dependent hybrid and spin–orbit levels of a strained layer in the DFT code (20 atoms): 83 s on 16 vCPUs (AMD EPYC).", "r²SCAN relaxation of the superlattice (120 atoms): 52 s on 16 vCPUs (AMD EPYC)."]}